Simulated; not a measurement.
{"formula": "Ta5Ir4Au", "space_group": "P4/mmm", "property": "orbital make-up of the electronic states", "method": {"name": "r²SCAN, with Löwdin's projections of the states", "program": "our DFT code", "known_error": "In our tests on 61 crystals, our DFT code and VASP agreed within 0.05 eV on a centre and 1 point on a share nine times in ten, but another choice of orbitals often changes a share by 10 to 60% of itself, and typically moves a centre by 0.1 eV, or by 0.3 for an early metal's d and 0.7 for a metal's p."}, "notes": ["Our DFT code projects the states on free atoms' orbitals, made orthogonal by Löwdin's method, and our own script averages over energy, so counts and shares are approximate.", "A shell's centre is the mean energy of the middle 80% of its filled states, over all its element's atoms, and its marks are the means around their 10% and 90% points. Its count includes its share of the bonds, so a formally empty shell has one too.", "Energies are from the Fermi level, and states are counted down to −12 eV, or −17 for Ta 5d. A shell may have gaps between its marks, so its centre is a mean and needn't be a level. Weight in a distant band can pull a mark far out, and the centre too.", "Densities of states are of both spins, and are converged to about 5%, except beside narrow peaks and in dips. Those at the Fermi level are averaged over about 0.1 eV, so beside a steep edge they take in its tail.", "The rest of the states lies in shells that aren't named, such as most elements' outer s, or in no orbital, as between the atoms. Most metals' empty p shells aren't projected on, so their neighbours' counts and shares take in part of that weight.", "These states are calculated without spin–orbit coupling, which would split Au 5d, Ir 5d and Ta 5d."], "structure": {"cell": {"a": 2.863, "c": 19.676}, "sites": [["Ta", "1a", 0, 0, 0], ["Ta", "2g", 0, 0, 0.196], ["Ta", "2g", 0, 0, 0.391], ["Ir", "2h", 0.5, 0.5, 0.0974], ["Ir", "2h", 0.5, 0.5, 0.2945], ["Au", "1d", 0.5, 0.5, 0.5]], "relaxed_in": "r²SCAN", "starting_structure": "a calculated one from the Alexandria database"}, "values": {"filled_shells": {"Ta 5d": {"electrons_per_atom": 4.0, "centre_eV": -2.82, "lower_mark_eV": -5.9, "upper_mark_eV": -0.4}, "Ir 5d": {"electrons_per_atom": 7.9, "centre_eV": -3.44, "lower_mark_eV": -5.6, "upper_mark_eV": -1.2}, "Au 5d": {"electrons_per_atom": 9.5, "centre_eV": -5.53, "lower_mark_eV": -7.0, "upper_mark_eV": -3.5}}, "states_at_the_fermi_level_per_eV_per_atom": 0.72, "mean_states_per_eV_per_atom_in_ranges_from_the_fermi_level": {"−1.5 to 0 eV": 0.85, "−0.3 to 0 eV": 0.75, "0 to 0.3 eV": 0.68, "0 to 1.5 eV": 0.51}, "shares_at_the_fermi_level_percent": {"Ta 5d": 63, "Ir 5d": 20, "Au 5d": 2, "the rest": 14}, "states_at_the_fermi_level_per_eV_per_atom_of_its_element": {"Ta 5d": 0.92, "Ir 5d": 0.37, "Au 5d": 0.15}}, "ground_state": {"method": "r²SCAN", "program": "our DFT code", "energy_above_hull_meV_per_atom": 34, "magnetic_order": "none"}, "notes_on_the_results": {"notes": ["Within 1.5 eV of the Fermi level the density of states, per eV and atom and averaged over about 0.1 eV, is highest (0.98) at −0.80 eV. Within 1.5 eV of the Fermi level it is lowest (0.37) at +1.05 eV."]}, "run_times": {"this_property": ["Our DFT code, r²SCAN single point with density of states (10 atoms, 432 k-points, 2,116-point k-mesh for the density of states): 21 s on 16 vCPUs (AMD EPYC)."]}}